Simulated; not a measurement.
{"formula": "C8H12S2", "space_group": "Cmce", "property": "lattice thermal conductivity", "of": {"temperature_K": 600}, "method": {"name": "the phonons' Boltzmann equation with three-phonon, four-phonon and isotope scattering, and wave-like tunnelling between branches, on forces from r²SCAN+rVV10", "program": "The DFT code, phono3py 4.13 and FourPhonon 1.3, with our own scripts for the force constants", "known_error": "In our tests near 300 K, some in PBEsol, crystals that were too anharmonic for this method or had imaginary modes came out at 0.3 to 4 times the measured value."}, "notes": ["An element's sites are numbered in the order in which the structure lists them.", "Wavevectors q are in the reciprocal axes of the conventional cell.", "The remaining notes are on the crystal's structure and ground state.", "In a crystal of molecules, the gap in r²SCAN+rVV10 was typically 35 to 45% narrower than by G₀W₀ in our tests."], "caution": "Some of these results are doubtful; see the notes after them.", "values": {"conductivity_W_per_m_K": null}, "structure": {"cell": {"a": 13.406, "b": 7.301, "c": 8.111}, "sites": [["C", "16g", 0.0499, 0.2437, 0.0525], ["C", "16g", 0.117, 0.114, 0.1398], ["H", "16g", 0.0769, 0.0107, 0.211], ["H", "16g", 0.0882, 0.1514, 0.4818], ["H", "16g", 0.1663, 0.1889, 0.2238], ["S", "8d", 0.2036, 0, 0]], "relaxed_in": "r²SCAN+rVV10", "starting_structure": "a measured one from the Crystallography Open Database"}, "ground_state": {"method": "r²SCAN+rVV10", "program": "dft", "energy_above_hull_meV_per_atom": 143, "magnetic_order": "none"}, "notes_on_the_results": {"notes": ["The conductivity isn't settled, since the calculation gives its phonons a mean width of 22.4% of their frequencies, counting none as over 100%, which is too wide for the method, whose limit is 8%. That width may be the method's error, since the crystal has stiff bonds, with phonons up to 3158 cm⁻¹, and where such bonds swing, as in a molecular ion, this method can overstate four-phonon scattering. Without four-phonon scattering, whose calculated rates are unsure once they are so high, the mean width would be 2.4%. The fitted force constants give no imaginary phonon.", "Much of the heat would pass by tunnelling between modes, which this method overestimates in a crystal of weakly bound layers, chains or molecules. The solution itself came to 2.75 W/(m K), as a mean over directions. That and the figures below may be far off, and count as no values. In our tests, crystals that were too anharmonic mostly came out at 0.4 to 0.9 times their measured conductivities, but CuI at 4 times. The force constants were fitted to the forces in 36 randomly displaced supercells, with Born charges found by perturbation theory with r²SCAN.", "By direction, the solution came to 2.86 W/(m K) along a, 3.26 along b and 2.14 along c. The lowest isn't settled, since much of it is tunnelling between modes, which this method overestimates across weakly bound layers or chains. The middle principal value, 2.86, may be too high, since 92% of it is tunnelling between modes, which this method overestimates across weakly bound chains or molecules.", "The heat capacity is 2.71 MJ/(m³ K). In displacements as large as classical thermal motion's, the cubic forces are 19% of the harmonic ones. The strongest bonds set that figure, which says little of a loosely held atom. Over all the modes, most of which carry little heat, the phonons' widths are on average 22.4% of their frequencies, and would be 2.4% without four-phonon scattering. Four-phonon collisions make 47% of the scattering of those that carry the heat.", "Half of the heat is carried by phonons below 47 cm⁻¹, and nine tenths below 90, in a spectrum that reaches 3158 and whose widest gap runs from 1680 to 3008. Half is carried by free paths of over 2.8 nm, in modes that hold 1.00% of the heat capacity. Half is carried by phonons that are faster than 2.0 km/s, and half by those that live longer than 1.4 ps. These medians follow whichever modes still carry the heat, so more scattering can raise them.", "By frequency, in steps of 50 cm⁻¹ from zero, the shares of the heat are 52, 38, 2, 2, 0 and 1%, with 5% above 300. By branch, counted from the lowest at each wavevector, the first 6 carry 23, 14, 18, 5, 5 and 4%, and the other 126 together 30%.", "These are the 8 modes with the largest shares of the heat on this mesh of 90 wavevectors, each with its number of equivalent wavevectors, its frequency, speed and lifetime, and their joint share: branch 3 at q = (1/3, 0, 1/3), ×4, 45 cm⁻¹, 3.1 km/s, 2.0 ps, 7.8%; branch 3 at q = (0, 1/5, 0), ×2, 38 cm⁻¹, 3.9 km/s, 2.0 ps, 5.2%; branch 7 at q = (1/3, 1/5, 1/3), ×8, 65 cm⁻¹, 2.0 km/s, 1.3 ps, 3.9%; branch 2 at q = (1/3, 1/5, 0), ×4, 36 cm⁻¹, 2.7 km/s, 1.6 ps, 3.5%; branch 1 at q = (1/3, 1/5, 0), ×4, 25 cm⁻¹, 2.2 km/s, 2.1 ps, 3.1%; branch 7 at q = (0, 1/5, 1/3), ×4, 59 cm⁻¹, 2.1 km/s, 1.7 ps, 3.1%; branch 3 at q = (1/3, 1/5, 0), ×4, 43 cm⁻¹, 2.7 km/s, 1.3 ps, 2.7%; branch 4 at q = (1/3, 0, 0), ×2, 44 cm⁻¹, 4.8 km/s, 0.75 ps, 2.5%. The modes nearest Γ also stand for the longer waves that the mesh misses, so their shares, and those of the lowest frequencies, depend on the mesh. The four-phonon rates are sampled at random, so the lifetime and share of a mode that is scattered mostly that way can be far off.", "It would be 15% higher without four-phonon scattering, the same with one isotope of each element, and the same by relaxation times, which treat every collision as resisting the flow. Tunnelling between modes gives 92% of it, or 2.5 W/(m K), which is left out of the shares of the heat above. In grains of 100 nm, whose walls scatter every phonon, it is 2.75 W/(m K), or 100% as much. That includes 2.5 W/(m K) of tunnelling, which was calculated again with the walls' scattering added to the modes' widths. Of the heat in those grains, tunnelling aside, half is carried below 48 cm⁻¹ and nine tenths below 104, and the lowest three branches carry 54%. Tunnelling isn't calculated again for the mean values without four-phonon scattering and with one isotope of each element, but is held at 2.5 W/(m K).", "By the fitted force constants, the lowest optical mode at Γ is 37 cm⁻¹, with 69% of its kinetic energy on S and 25% on C (14% on C2 and 11% on C1); and the lowest mode of the waves that double the cell, at q = (0, 0, 1/2), is 34 cm⁻¹, moving the atoms mostly along a, with 55% of its kinetic energy on C (29% on C1 and 26% on C2) and 38% on S. Under 40 cm⁻¹ the fit can be off by tens of cm⁻¹, and can hide a weak instability. A mode can be low because its atoms are heavy, so these shares needn't show which atom is held most loosely.", "At 600 K its phonons are strongly damped. Heat then also shifts their frequencies, which is left out, and can change the value by a third or more. The widths and the four-phonon share may be too high, and the conductivity too low, since the crystal has stiff bonds, with phonons up to 3158 cm⁻¹, and where such bonds swing, as in a molecular ion, this method can overstate four-phonon scattering. Hydrogen's zero-point motion is large, and its effect on the force constants is left out. In our test, r²SCAN gave LiH 1.5 times its measured conductivity, and NaH 3 times a pressed pellet's.", "In its harmonic spectrum, by frozen waves, a mode at Γ or on the zone's boundary is too soft, beside the calculation's noise, to be sure of its frequency or that it's real.", "The remaining notes are on the crystal's structure and ground state.", "Its volume ends 8% smaller than in the measured structure from which it began. The calculation leaves out thermal and zero-point expansion."]}, "run_times": {"this_property": ["Drawing of randomly displaced supercells: 4 s on 4 vCPUs (AMD EPYC).", "r²SCAN+rVV10 single point, 40 runs: from 6 s (132 atoms, 2×2×2 k-mesh) to 55 s (220 atoms, 12 k-points) on 16 vCPUs, summing to 15 min.", "r²SCAN DFPT permittivity and Born charges with their ground state (44 atoms, 36 k-points, further k-points of its own for the field's response): 11 s on 16 vCPUs (Intel Xeon).", "phono3py and FourPhonon, phonon Boltzmann transport with three-phonon scattering and randomly sampled four-phonon processes, after a fit of force constants to given forces (44 atoms, 90 three-phonon q-points): 8.7 min on 16 vCPUs (AMD EPYC).", "Together these used 6.3 vCPU-hours."]}}